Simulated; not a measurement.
{"molecule": "RuH(PF3)2", "what": "How hydridobis(trifluorophosphine)ruthenium ionises, takes up an electron and breaks into ions, in the gas", "formula": "HF6P2Ru", "ligands": {"PF3": "trifluorophosphine"}, "about": "Each species is calculated as one molecule in vacuum, in its lowest form found. Molecules are chosen to fill series, and some have never been made.", "series": ["The ions of MH(PF3)2, in the gas", "The ions of RuHₙ(PF3)2, in the gas", "The ions of RuH(PF3)ₙ, in the gas", "Ions by the loss of H from MH(PF3)2, in the gas", "Ions by the loss of H from RuH(PF3)ₙ, in the gas", "Ions by the loss of PF3 from MH(PF3)2, in the gas", "Ions by the loss of PF3 from RuHₙ(PF3)2, in the gas", "Ions by the loss of PF3 from RuH(PF3)ₙ, in the gas"], "method": {"program": "PySCF 2.15.1, with density fitting. Our own code converges most of its orbitals, by direct minimisation, moves the atoms, and does some of its sums in a faster order.", "structures": "Relaxed in ωB97X-D3(BJ) and def2-TZVP (def2-SVP on C and H past 12 atoms), with core potentials beyond Kr, and with diffuse s and p functions for an anion. Differences of its forces gave the harmonic vibrations. Hirshfeld's charges and spins rest on spherical, spin-restricted Hartree–Fock atoms in their ground configurations, with fractional fillings.", "search": "A neutral's shapes, conformers and spins were searched with the learned potential OrbMol-v2, and then with DFT. Each ion was relaxed in its likely spins, first in def2-SVP, from the neutral's structure, from forms that the potential proposed and, with up to 8 atoms, from stretched and bent ones. It's the lowest form that any start reached, even if its bonds changed. Other isomers weren't searched for, and may lie lower.", "energies": "Differences of single points on those structures, with all electrons and scalar relativity (X2C), in x2c-TZVPPall with diffuse s, p and d functions (on H, x2c-TZVPall with a diffuse s). Each electronic state is the lowest found in ωB97X-D3(BJ), and the other methods start from it. Open shells are unrestricted, and so is a singlet where that was found to lower it. The main method is ωB97M-V, whose VV10 term is added after convergence, and B2GP-PLYP is a double hybrid. Each species has the spin that is lowest in ωB97M-V, unless all three other functionals put another lower. PBE0, and r²SCAN more so, tend to spread a hole or an extra electron too widely, which makes such ions too stable. An anion counts only if it holds its electron, in ωB97M-V and at its own structure, since the energy of one that doesn't depends on the basis.", "shared_terms": "Every method's value includes the same spin–orbit shift, from two-component X2C with Boettger's screening, in a split-valence basis, with 30% exact and 70% non-collinear Slater exchange, whose spin part is scaled where a transition metal's spin would otherwise change. In tests that scaling itself lowered a state by up to 0.14 eV (2% of an ionisation energy), and which states had it isn't recorded. The shift can also miss much of a degenerate level's lowering, which matters most in small radicals of heavy metals. Adiabatic values and thresholds are for 0 K, with the same unscaled zero-point energies. Vertical ones have none. An affinity is positive where the anion lies below the neutral.", "neutrals_whose_search_was_refined_in_PBE0-D3(BJ)_in_dft": ["Ru(PF3)2", "PF3"]}, "checks_against_measurements": ["On 24 measured vertical ionisation energies of transition metals' compounds (d⁰ and d¹⁰ halides and oxides, metallocenes and two carbonyls), ωB97M-V is off by a mean of 0.22 eV (2.3%), which passes the limit of 5% that was set beforehand, as do its trends. It had no case like this one, so this counts as unchecked.", "On 23 measured adiabatic ionisation energies of transition metals' compounds (small oxides, carbonyls, Cp compounds and three monofluorides), ωB97M-V is off by a mean of 0.22 eV (2.9%), which passes the limit of 5% that was set beforehand, as do its trends. It had no case like this one, so this counts as unchecked.", "On 36 measured adiabatic electron affinities of transition metals' compounds (mostly oxides and carbonyls, with only two halides), ωB97M-V is off by a mean of 0.20 eV (9.8%), which passes the limit of 12% that was set beforehand, as do its trends. It had no case like this one, so this counts as unchecked.", "On 14 measured vertical detachment energies (two thirds of them of metal halides' closed-shell anions), ωB97M-V is off by a mean of 0.13 eV (2.7%), but that is too few to judge. It gave no value for 1 more. Its mean signed error is -2.0%, and its largest is 0.22 eV. Its differences between related molecules are 17% off, and 5 of the 5 that are clearly not zero have the right sign. The other methods' mean errors are PBE0-D3(BJ) 11.1% on 14, r²SCAN-D4 15.0% on 14, B2GP-PLYP-D3(BJ) 5.4% on 14, CCSD(T) 1.2% on 14.", "On 16 measured thresholds of dissociative ionisation (of halomethanes, three hydrides and three carbonyls), ωB97M-V is off by a mean of 0.25 eV (2.1%), which passes the limit of 3% that was set beforehand, as do its trends. It had no case like this one, so this counts as unchecked.", "Vertical affinities and the other thresholds have no check of their own."], "check_of_the_search": "120 of these molecules, of up to 25 atoms, were drawn at random and calculated again from other starts, with twice the search. Of 63 main-group ones, 59 kept their ionisation energies and adiabatic affinity within 0.05 eV (about 0.5% of an ionisation energy), and in 1 a value changed by over 0.2 eV or only one search found the ion. Of 57 with a transition metal, 54 kept their ionisation energies and adiabatic affinity within 0.05 eV (about 0.5% of an ionisation energy), and in none a value changed by over 0.2 eV or only one search found the ion.", "check_in_a_second_code": "Psi4 1.11 repeated ωB97M-V's single points for 56 small molecules drawn at random, from its own first guess and with no search for the electronic state. Of 99 adiabatic ionisation energies and affinities, 88 agree within 0.02 eV (about 0.2% of an ionisation energy, or 1% of an affinity), and 9 differ by over 0.1 eV. In 8 of those Psi4's total energies are the higher, as they would be if it stopped in a higher state. The median difference is 0.3 meV. ", "doubts": ["Some of these results are doubtful; see the notes after them."], "ionisation": {"vertical_ionisation_energy": {"eV": {"ωB97M-V": 7.7, "PBE0-D3(BJ)": 7.76, "r²SCAN-D4": 7.69, "B2GP-PLYP-D3(BJ)": 7.83}, "agreement": "They agree on its sign, and span 0.14 eV (2% of ωB97M-V's).", "of_which_eV": {"spin–orbit": 0.0}}, "adiabatic_ionisation_energy": {"eV": {"ωB97M-V": 7.11, "PBE0-D3(BJ)": 7.13, "r²SCAN-D4": 7.11, "B2GP-PLYP-D3(BJ)": 7.14}, "agreement": "They agree on its sign, and span 0.03 eV (0% of ωB97M-V's).", "of_which_eV": {"zero-point": 0.06, "spin–orbit": 0.0}}, "the_ion's_relaxation_from_the_neutral's_structure_in_ωB97M-V_eV": -0.66, "the_orbital_that_is_emptied_in_ωB97M-V": {"percent_on": {"Ru 4d": 51, "P 3s": 18, "P 3p": 16, "F 2p": 7, "beyond the free atoms' filled and partly filled shells": 8}, "rms_radius_Å": 1.8, "without_that_electron_it_is_a": "singlet"}}, "attachment": {"vertical_electron_affinity": {"eV": {"ωB97M-V": 1.47, "PBE0-D3(BJ)": 1.39, "r²SCAN-D4": 1.35, "B2GP-PLYP-D3(BJ)": 1.74}, "agreement": "They agree on its sign, and span 0.39 eV (27% of ωB97M-V's).", "of_which_eV": {"spin–orbit": 0.01}}, "adiabatic_electron_affinity": {"eV": {"ωB97M-V": 2.16, "PBE0-D3(BJ)": 2.14, "r²SCAN-D4": 2.18, "B2GP-PLYP-D3(BJ)": 2.45}, "agreement": "They agree on its sign, and span 0.31 eV (14% of ωB97M-V's).", "of_which_eV": {"zero-point": 0.05, "spin–orbit": 0.0}}, "anion's_vertical_detachment_energy": {"eV": {"ωB97M-V": 2.89, "PBE0-D3(BJ)": 2.85, "r²SCAN-D4": 2.8, "B2GP-PLYP-D3(BJ)": 3.21}, "agreement": "They agree on its sign, and span 0.41 eV (14% of ωB97M-V's).", "of_which_eV": {"spin–orbit": 0.0}}, "the_ion's_relaxation_from_the_neutral's_structure_in_ωB97M-V_eV": -0.65, "the_extra_electron's_orbital_in_the_relaxed_anion_in_ωB97M-V": {"percent_on": {"Ru 4d": 55, "P 3p": 18, "P 3s": 13, "F 2p": 7, "beyond the free atoms' filled and partly filled shells": 7}, "rms_radius_Å": 1.8, "without_that_electron_it_is_a": "doublet"}}, "breaking": {"a_threshold_is": "The least energy that an electron has to bring, for two parts at rest in their lowest forms. An ion can appear later than that, since no barrier or rate of breaking is calculated, and attachment happens only at the molecule's resonances, which aren't calculated either. A negative threshold means that the step gives out energy. To break a bond into neutrals or an ion pair, an electron usually has to excite the molecule first, which can take several eV more than the energy given. Only the breaks that are listed were calculated, and another, such as one within a ligand or the loss of H2 or HX, may need less.", "breaks": [{"parts": [{"species": "Ru(PF3)2", "name": "bis(trifluorophosphine)ruthenium", "spins": {"Ru(PF3)2": "triplet", "Ru(PF3)2⁺": "doublet", "Ru(PF3)2⁻": "doublet"}, "in_ωB97M-V_eV": {"adiabatic ionisation energy": 7.13, "adiabatic electron affinity": 1.9}}, {"species": "H", "name": "hydrogen atom", "spins": {"H": "doublet", "H⁺": "singlet", "H⁻": "singlet"}, "in_ωB97M-V_eV": {"adiabatic ionisation energy": 13.45, "adiabatic electron affinity": 0.76}}], "thresholds": [{"bond dissociation energy at 0 K": "RuH(PF3)2 → Ru(PF3)2 + H", "eV": {"ωB97M-V": 2.79, "PBE0-D3(BJ)": 2.71, "r²SCAN-D4": 2.84, "B2GP-PLYP-D3(BJ)": 2.82}, "agreement": "They agree on its sign, and span 0.13 eV (5% of ωB97M-V's).", "of_which_eV": {"zero-point": -0.23, "spin–orbit": 0.0}}, {"dissociative ionisation": "e⁻ + RuH(PF3)2 → Ru(PF3)2⁺ + H + 2 e⁻", "eV": {"ωB97M-V": 9.91, "PBE0-D3(BJ)": 9.88, "r²SCAN-D4": 10.0, "B2GP-PLYP-D3(BJ)": 10.03}, "agreement": "They agree on its sign, and span 0.15 eV (2% of ωB97M-V's).", "of_which_eV": {"zero-point": -0.18, "spin–orbit": 0.0}, "dissociation_energy_of_RuH(PF3)2⁺_into_these_in_ωB97M-V_eV": 2.8}, {"dissociative ionisation": "e⁻ + RuH(PF3)2 → Ru(PF3)2 + H⁺ + 2 e⁻", "eV": {"ωB97M-V": 16.24, "PBE0-D3(BJ)": 16.35, "r²SCAN-D4": 16.44, "B2GP-PLYP-D3(BJ)": 16.39}, "agreement": "They agree on its sign, and span 0.20 eV (1% of ωB97M-V's).", "of_which_eV": {"zero-point": -0.23, "spin–orbit": 0.0}, "dissociation_energy_of_RuH(PF3)2⁺_into_these_in_ωB97M-V_eV": 9.13}, {"dissociative attachment": "e⁻ + RuH(PF3)2 → Ru(PF3)2⁻ + H", "eV": {"ωB97M-V": 0.88, "PBE0-D3(BJ)": 0.8, "r²SCAN-D4": 0.88, "B2GP-PLYP-D3(BJ)": 0.61}, "agreement": "They agree on its sign, and span 0.27 eV (31% of ωB97M-V's).", "of_which_eV": {"zero-point": -0.27, "spin–orbit": -0.01}, "dissociation_energy_of_RuH(PF3)2⁻_into_these_in_ωB97M-V_eV": 3.04}, {"dissociative attachment": "e⁻ + RuH(PF3)2 → Ru(PF3)2 + H⁻", "eV": {"ωB97M-V": 2.02, "PBE0-D3(BJ)": 2.13, "r²SCAN-D4": 2.16, "B2GP-PLYP-D3(BJ)": 2.31}, "agreement": "They agree on its sign, and span 0.29 eV (14% of ωB97M-V's).", "of_which_eV": {"zero-point": -0.23, "spin–orbit": 0.0}, "dissociation_energy_of_RuH(PF3)2⁻_into_these_in_ωB97M-V_eV": 4.18}, {"ion pair": "e⁻ + RuH(PF3)2 → Ru(PF3)2⁺ + H⁻ + e⁻", "eV": {"ωB97M-V": 9.15, "PBE0-D3(BJ)": 9.3, "r²SCAN-D4": 9.32, "B2GP-PLYP-D3(BJ)": 9.52}, "agreement": "They agree on its sign, and span 0.37 eV (4% of ωB97M-V's).", "of_which_eV": {"zero-point": -0.18, "spin–orbit": 0.0}}]}, {"parts": [{"species": "RuH(PF3)", "name": "hydrido(trifluorophosphine)ruthenium", "spins": {"RuH(PF3)": "doublet", "RuH(PF3)⁺": "triplet", "RuH(PF3)⁻": "triplet"}, "in_ωB97M-V_eV": {"adiabatic ionisation energy": 7.76, "adiabatic electron affinity": 1.32}}, {"species": "PF3", "name": "phosphorus trifluoride", "spins": {"PF3": "singlet", "PF3⁺": "doublet", "PF3⁻": "doublet"}, "in_ωB97M-V_eV": {"adiabatic ionisation energy": 11.4, "adiabatic electron affinity": -0.36}}], "thresholds": [{"bond dissociation energy at 0 K": "RuH(PF3)2 → RuH(PF3) + PF3", "eV": {"ωB97M-V": 1.49, "PBE0-D3(BJ)": 1.71, "r²SCAN-D4": 1.85, "B2GP-PLYP-D3(BJ)": 1.8}, "agreement": "They agree on its sign, and span 0.36 eV (24% of ωB97M-V's).", "of_which_eV": {"zero-point": -0.09, "spin–orbit": -0.01}}, {"dissociative ionisation": "e⁻ + RuH(PF3)2 → RuH(PF3)⁺ + PF3 + 2 e⁻", "eV": {"ωB97M-V": 9.25, "PBE0-D3(BJ)": 9.48, "r²SCAN-D4": 9.7, "B2GP-PLYP-D3(BJ)": 9.73}, "agreement": "They agree on its sign, and span 0.48 eV (5% of ωB97M-V's).", "of_which_eV": {"zero-point": -0.08, "spin–orbit": -0.01}, "dissociation_energy_of_RuH(PF3)2⁺_into_these_in_ωB97M-V_eV": 2.14}, {"dissociative ionisation": "e⁻ + RuH(PF3)2 → RuH(PF3) + PF3⁺ + 2 e⁻", "eV": {"ωB97M-V": 12.89, "PBE0-D3(BJ)": 12.89, "r²SCAN-D4": 12.87, "B2GP-PLYP-D3(BJ)": 13.05}, "agreement": "They agree on its sign, and span 0.18 eV (1% of ωB97M-V's).", "of_which_eV": {"zero-point": -0.06, "spin–orbit": -0.01}, "dissociation_energy_of_RuH(PF3)2⁺_into_these_in_ωB97M-V_eV": 5.78}, {"dissociative attachment": "e⁻ + RuH(PF3)2 → RuH(PF3)⁻ + PF3", "eV": {"ωB97M-V": 0.17, "PBE0-D3(BJ)": 0.54, "r²SCAN-D4": 0.52, "B2GP-PLYP-D3(BJ)": 0.47}, "agreement": "They agree on its sign, and span 0.37 eV (218% of ωB97M-V's).", "of_which_eV": {"zero-point": -0.15, "spin–orbit": -0.01}, "dissociation_energy_of_RuH(PF3)2⁻_into_these_in_ωB97M-V_eV": 2.33}, {"dissociative attachment": "e⁻ + RuH(PF3)2 → RuH(PF3) + PF3⁻", "eV": {"ωB97M-V": 1.86, "PBE0-D3(BJ)": 1.92, "r²SCAN-D4": 2.02, "B2GP-PLYP-D3(BJ)": 2.14}, "agreement": "They agree on its sign, and span 0.28 eV (15% of ωB97M-V's).", "of_which_eV": {"zero-point": -0.17, "spin–orbit": -0.01}, "dissociation_energy_of_RuH(PF3)2⁻_into_these_in_ωB97M-V_eV": 4.01}, {"ion pair": "e⁻ + RuH(PF3)2 → RuH(PF3)⁺ + PF3⁻ + e⁻", "eV": {"ωB97M-V": 9.61, "PBE0-D3(BJ)": 9.68, "r²SCAN-D4": 9.87, "B2GP-PLYP-D3(BJ)": 10.07}, "agreement": "They agree on its sign, and span 0.46 eV (5% of ωB97M-V's).", "of_which_eV": {"zero-point": -0.16, "spin–orbit": -0.01}}]}], "notes": ["In ωB97M-V the lowest dissociative ionisation here is e⁻ + RuH(PF3)2 → RuH(PF3)⁺ + PF3 + 2 e⁻, at 9.25 eV. It's the lowest in the other methods too.", "In ωB97M-V the lowest dissociative attachment here is e⁻ + RuH(PF3)2 → RuH(PF3)⁻ + PF3, at 0.17 eV. It's the lowest in the other methods too."]}, "structures": [{"species": "RuH(PF3)2", "spin": "doublet", "⟨S²⟩_in_ωB97M-V": 0.76, "spins_relaxed": ["doublet", "quartet"], "starts_relaxed": {"by the learned potential": 22, "by DFT": 7}, "in_ωB97X-D3(BJ)": {"parts": [{"part": "Ru", "count": 1, "Hirshfeld_charge_e": 0.17, "Hirshfeld_spin": 0.72}, {"part": "H", "count": 1, "distances_Å": {"Ru–H": 1.547}, "Hirshfeld_charge_e": -0.07, "Hirshfeld_spin": 0.0}, {"part": "PF3", "count": 2, "distances_Å": {"Ru–P": 2.139}, "Hirshfeld_charge_e": -0.05, "Hirshfeld_spin": 0.14}], "angles_degrees": {"H–Ru–P": [84], "P–Ru–P": [100]}, "zero_point_energy_eV": 0.799, "atoms_Å": "Ru 0.000 0.000 0.000; H -1.182 0.452 -0.891; F 0.426 2.861 -1.287; P 0.460 2.088 0.071; F 1.891 2.546 0.533; F -0.369 3.135 0.903; F 2.459 -0.807 -1.915; P 0.914 -0.522 -1.861; F 0.450 -1.741 -2.742; F 0.867 0.554 -2.994"}}, {"species": "RuH(PF3)2⁺", "spin": "singlet", "spins_relaxed": ["singlet", "triplet"], "starts_relaxed": {"by the learned potential": 26, "by DFT": 3}, "in_ωB97X-D3(BJ)": {"parts": [{"part": "Ru", "count": 1, "Hirshfeld_charge_e": 0.46}, {"part": "H", "count": 1, "distances_Å": {"Ru–H": 1.534}, "Hirshfeld_charge_e": -0.02}, {"part": "PF3", "count": 2, "distances_Å": {"Ru–P": 2.13}, "Hirshfeld_charge_e": 0.28}], "angles_degrees": {"H–Ru–P": [84], "P–Ru–P": [90]}, "zero_point_energy_eV": 0.862, "atoms_Å": "Ru 0.000 0.000 0.000; H -1.025 0.564 -0.992; F 0.597 2.850 -1.234; P 0.732 2.000 0.032; F 2.213 2.216 0.379; F 0.028 2.872 1.082; F 2.669 -0.485 -1.607; P 1.142 -0.394 -1.753; F 0.803 -1.749 -2.394; F 1.014 0.563 -2.942"}}, {"species": "RuH(PF3)2⁻", "spin": "singlet", "spins_relaxed": ["singlet", "triplet"], "electronic_energies_of_other_low_spins_over_this_one_eV": {"triplet": {"ωB97M-V": 0.47, "PBE0-D3(BJ)": 0.42, "r²SCAN-D4": 0.4, "B2GP-PLYP-D3(BJ)": 0.69}}, "starts_relaxed": {"by the learned potential": 36, "by DFT": 6}, "in_ωB97X-D3(BJ)": {"parts": [{"part": "Ru", "count": 1, "Hirshfeld_charge_e": -0.07}, {"part": "H", "count": 1, "distances_Å": {"Ru–H": 1.566}, "Hirshfeld_charge_e": -0.1}, {"part": "PF3", "count": 2, "distances_Å": {"Ru–P": 2.092}, "Hirshfeld_charge_e": -0.41}], "angles_degrees": {"H–Ru–P": [84], "P–Ru–P": [117]}, "zero_point_energy_eV": 0.749, "atoms_Å": "Ru 0.000 0.000 0.000; H -1.280 0.403 -0.808; F 0.255 2.946 -1.044; P 0.202 2.062 0.290; F 1.543 2.714 0.913; F -0.779 3.136 1.019; F 2.215 -1.134 -2.083; P 0.663 -0.763 -1.833; F 0.125 -2.001 -2.744; F 0.582 0.246 -3.072"}}], "notes_on_the_results": {"doubts": ["ωB97M-V lies 0.30 eV outside the other functionals' range for e⁻ + RuH(PF3)2 → RuH(PF3)⁻ + PF3, so the main value is unsure. In smaller compounds of transition metals where it did so, CCSD(T) usually lay towards the others.", "The methods disagree on the spin of Ru(PF3)2: the singlet is lower in r²SCAN-D4 and B2GP-PLYP-D3(BJ), by up to 0.31 eV. The relaxed Ru(PF3)2 is taken as the triplet in every method.", "In r²SCAN-D4, RuH(PF3)⁻ slid away from the electronic state that it started in."]}, "run_times": ["search over shapes, conformers and spins, with the learned potential OrbMol-v2, 2 runs (6 to 10 atoms): 22 to 23 s each on 4 vCPUs (AMD EPYC, Intel Xeon).", "ωB97X-D3(BJ) relaxations of a neutral species, with its vibrations, and its single points in four functionals and with spin–orbit coupling, and its ions at that structure, its Hartree–Fock orbitals and its dipole in small fields, in PySCF, 2 runs (9 to 10 atoms): 1,914 to 3,282 s each on 8 vCPUs (AMD EPYC).", "search over the ions' shapes, conformers and spins, with the learned potential OrbMol-v2, 4 runs (4 to 10 atoms): 19 to 44 s each on 4 vCPUs (AMD EPYC, Intel Xeon).", "ωB97X-D3(BJ) relaxations of a cation, with its vibrations, and its single points in four functionals and with spin–orbit coupling, in PySCF, 2 runs (9 to 10 atoms): 1,273 to 1,557 s each on 8 vCPUs (AMD EPYC).", "ωB97X-D3(BJ) relaxations of an anion, with its vibrations, and its single points in four functionals and with spin–orbit coupling, in PySCF, 2 runs (9 to 10 atoms): 2,433 to 2,487 s each on 8 vCPUs (AMD EPYC).", "ωB97X-D3(BJ) relaxations of a neutral species, with its vibrations, and its single points in four functionals and with spin–orbit coupling, and its ions at that structure, its Hartree–Fock orbitals and its dipole in small fields, in PySCF, 3 runs (1 to 6 atoms): 6 to 1,316 s each on 4 vCPUs (AMD EPYC, Intel Xeon).", "ωB97X-D3(BJ) relaxations of a cation, with its vibrations, and its single points in four functionals and with spin–orbit coupling, in PySCF, 3 runs (1 to 6 atoms): 4 to 1,364 s each on 4 vCPUs (AMD EPYC).", "ωB97X-D3(BJ) relaxations of an anion, with its vibrations, and its single points in four functionals and with spin–orbit coupling, in PySCF, 3 runs (1 to 6 atoms): 4 to 1,894 s each on 4 vCPUs (AMD EPYC)."]}